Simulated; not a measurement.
{"formula": "La2Fe14C", "space_group": "P4_2/mnm", "property": "orbital make-up of the electronic states", "method": {"name": "r²SCAN, with Löwdin's projections of the states", "program": "our DFT code", "known_error": "In our tests on 61 crystals, our DFT code and VASP agreed within 0.05 eV on a centre and 1 point on a share nine times in ten, but another choice of orbitals often changes a share by 10 to 60% of itself, and typically moves a centre by 0.1 eV, or by 0.3 for an early metal's d and 0.7 for a metal's p."}, "notes": ["Our DFT code projects the states on free atoms' orbitals, made orthogonal by Löwdin's method, and our own script averages over energy, so counts and shares are approximate.", "A shell's centre is the mean energy of the middle 80% of its filled states, over all its element's atoms, and its marks are the means around their 10% and 90% points. Its count includes its share of the bonds, so a formally empty shell has one too.", "Energies are from the Fermi level, and states are counted down to −12 eV, or −17 for La 5d and C 2p. A shell may have gaps between its marks, so its centre is a mean and needn't be a level. Weight in a distant band can pull a mark far out, and the centre too.", "Densities of states are of both spins, and are converged to about 5%, except beside narrow peaks and in dips. Those at the Fermi level are averaged over about 0.1 eV, so beside a steep edge they take in its tail.", "The rest of the states lies in shells that aren't named, such as most elements' outer s, or in no orbital, as between the atoms. Most metals' empty p shells aren't projected on, so their neighbours' counts and shares take in part of that weight.", "The d shell of La is wide enough to take in part of the neighbours' states, so its weight in the filled states and at the Fermi level can be too high.", "The f shell of La is empty in the free atom, so its count is mixed in from other states, and its weight in the filled states and at the Fermi level depends much on the projection.", "The remaining notes are on the crystal's structure and ground state.", "r²SCAN puts the magnetic metals Cr, Fe and Co too low in energy beside many of their compounds, so one that has been made can seem unstable, most of all where that element is among its competing phases.", "r²SCAN can give a metal moments that are too large, or that the real one lacks, and can choose the wrong order."], "structure": {"cell": {"a": 8.817, "c": 12.186}, "sites": [["La", "4f", 0.1411, 0.1411, 0], ["La", "4g", 0.2609, 0.7391, 0], ["Fe", "4c", 0, 0.5, 0], ["Fe", "4e", 0, 0, 0.3913], ["Fe", "8j", 0.1838, 0.1838, 0.2548], ["Fe", "8j", 0.4014, 0.4014, 0.2889], ["Fe", "16k", 0.0347, 0.6385, 0.1783], ["Fe", "16k", 0.0663, 0.7267, 0.3753], ["C", "4f", 0.3766, 0.3766, 0]], "relaxed_in": "r²SCAN", "starting_structure": "a calculated one from the Materials Project"}, "values": {"filled_shells": {"La 5d": {"electrons_per_atom": 2.6, "centre_eV": -2.21, "lower_mark_eV": -5.1, "upper_mark_eV": -0.5}, "La 4f": {"electrons_per_atom": 0.2, "centre_eV": -1.53, "lower_mark_eV": -3.8, "upper_mark_eV": -0.3}, "Fe 3d": {"electrons_per_atom": 6.7, "centre_eV": -2.48, "lower_mark_eV": -4.4, "upper_mark_eV": -0.8}, "C 2p": {"electrons_per_atom": 3.6, "centre_eV": -4.58, "lower_mark_eV": -6.4, "upper_mark_eV": -1.4}}, "states_at_the_fermi_level_per_eV_per_atom": 0.57, "mean_states_per_eV_per_atom_in_ranges_from_the_fermi_level": {"−1.5 to 0 eV": 1.27, "−0.3 to 0 eV": 0.64, "0 to 0.3 eV": 0.4, "0 to 1.5 eV": 0.76}, "shares_at_the_fermi_level_percent": {"Fe 3d": 60, "La 5d": 11, "C 2p": 4, "La 4f": 1, "the rest": 24}, "states_at_the_fermi_level_per_eV_per_atom_of_its_element": {"La 5d": 0.51, "La 4f": 0.066, "Fe 3d": 0.41, "C 2p": 0.37}}, "ground_state": {"method": "r²SCAN", "program": "our DFT code", "energy_above_hull_meV_per_atom": 74, "magnetic_order": "ferromagnetic"}, "notes_on_the_results": {"notes": ["Within 1.5 eV of the Fermi level the density of states, per eV and atom and averaged over about 0.1 eV, is highest (1.86) at −1.30 eV. Within 1.5 eV of the Fermi level it is lowest (0.36) at +0.20 eV."]}, "run_times": {"this_property": ["Our DFT code, r²SCAN single point with density of states (68 atoms, 48 k-points, 384-point k-mesh for the density of states, spin-polarised): 44 min on 16 vCPUs (Intel Xeon)."]}}